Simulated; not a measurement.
{"formula": "InNbB2O6", "space_group": "Pmn2_1", "property": "Seebeck coefficient against doping and temperature", "of": {"carriers": "electrons"}, "method": {"name": "Boltzmann equation at a constant relaxation time, on r²SCAN's bands with spin–orbit coupling", "program": "The DFT code and BoltzTraP2 26.3.1", "known_error": "In our only tests with gaps over 1 eV in r²SCAN, on three oxides and TiCoSb, whose gaps reach 2.2 eV, it fell short of all 14 measured coefficients, typically by a third. Our checks add no k-points between the lines that a note describes, so a value can occasionally be off by several times what they show, above all where many bands cross near an edge, as in a supercell."}, "notes": ["Each mass is that of one parabolic band with as many electrons and the same conductivity or Seebeck coefficient.", "The values without an axis are for grains of all orientations side by side.", "While one sign of carrier conducts, the coefficient depends on how the relaxation time changes with energy, and not on its length. The second set of values has scattering in proportion to the density of states, which in doped crystals missed measurements by more, nearly always falling short, and sometimes had the wrong sign.", "Doping only moves the Fermi level in the static crystal's bands, which is crude at 10²¹ per cm³. Phonon drag and polarons are left out, and whether the crystal can be so doped or so heated isn't calculated.", "The remaining notes are on the crystal's structure and ground state.", "The gap in r²SCAN is typically 20 to 30% too narrow, by our tests."], "structure": {"cell": {"a": 7.544, "b": 3.966, "c": 9.432}, "sites": [["In", "2a", 0, 0.1335, 0], ["Nb", "2a", 0, 0.6795, 0.3902], ["B", "4b", 0.1652, 0.471, 0.6785], ["O", "2a", 0, 0.1303, 0.3936], ["O", "2a", 0, 0.4117, 0.7413], ["O", "4b", 0.1799, 0.6187, 0.5497], ["O", "4b", 0.1912, 0.6289, 0.2532]], "relaxed_in": "r²SCAN", "starting_structure": "a calculated one from the Open Quantum Materials Database"}, "values": {"net_doping_per_cm3": [1e+18, 1e+19, 1e+20, 1e+21], "seebeck_coefficient_microvolt_per_K": {"300 K": [-484, -289, -121, -63], "600 K": [-602, -406, -225, -114], "900 K": [-689, -491, -302, -151]}, "seebeck_coefficient_with_scattering_by_density_of_states_microvolt_per_K": {"300 K": [-433, -239, -74, 2], "600 K": [-519, -322, -134, -20], "900 K": [-581, -383, -192, -50]}, "seebeck_coefficient_by_axis_microvolt_per_K": {"a": {"300 K": [-485, -290, -121, -52], "600 K": [-595, -398, -215, -97], "900 K": [-672, -474, -284, -131]}, "b": {"300 K": [-485, -290, -123, -71], "600 K": [-609, -412, -233, -125], "900 K": [-701, -504, -314, -163]}, "c": {"300 K": [-481, -286, -118, -57], "600 K": [-596, -399, -218, -100], "900 K": [-676, -478, -288, -135]}}, "conductivity_over_relaxation_time_1e18_per_ohm_m_s": {"300 K": [0.033, 0.32, 3.1, 24], "600 K": [0.029, 0.29, 2.8, 22], "900 K": [0.025, 0.25, 2.5, 21]}, "conductivity_over_relaxation_time_by_axis_1e18_per_ohm_m_s": {"a": {"300 K": [0.03, 0.3, 2.9, 20], "600 K": [0.027, 0.27, 2.5, 18], "900 K": [0.022, 0.22, 2.1, 16]}, "b": {"300 K": [0.051, 0.51, 4.9, 40], "600 K": [0.047, 0.47, 4.5, 39], "900 K": [0.042, 0.42, 4.2, 37]}, "c": {"300 K": [0.017, 0.17, 1.6, 11], "600 K": [0.015, 0.15, 1.4, 10], "900 K": [0.012, 0.12, 1.2, 9.1]}}, "fermi_level_above_the_conduction_band_bottom_eV": {"300 K": [-0.08, -0.02, 0.07, 0.26], "600 K": [-0.22, -0.1, 0.03, 0.24], "900 K": [-0.4, -0.22, -0.03, 0.2]}, "conductivity_mass_in_electron_masses": {"300 K": [0.86, 0.87, 0.9, 1.2], "600 K": [0.96, 0.96, 1.0, 1.3], "900 K": [1.1, 1.1, 1.1, 1.4]}, "seebeck_mass_in_electron_masses": {"300 K": [0.93, 0.93, 0.99, 2.2], "600 K": [1.2, 1.2, 1.3, 2.1], "900 K": [1.5, 1.5, 1.6, 2.0]}, "highest_power_factor_over_relaxation_time_1e10_W_per_m_K2_s": {"300 K": 9.4, "600 K": 29, "900 K": 47}, "doping_at_that_power_factor_per_cm3": {"300 K": 1e+21, "600 K": 1e+21, "900 K": 1e+21}, "seebeck_coefficient_at_that_power_factor_microvolt_per_K": {"300 K": -63, "600 K": -114, "900 K": -151}, "with_a_coefficient_of_at_least_100_microvolt_per_K": {"highest_power_factor_over_relaxation_time_1e10_W_per_m_K2_s": {"300 K": 4.7}, "doping_at_that_power_factor_per_cm3": {"300 K": 2e+20}, "seebeck_coefficient_at_that_power_factor_microvolt_per_K": {"300 K": -101}}, "gap_of_these_bands_eV": 2.65}, "ground_state": {"method": "r²SCAN", "program": "dft", "energy_above_hull_meV_per_atom": 55, "magnetic_order": "none"}, "notes_on_the_results": {"notes": ["The bands have a gap of 2.65 eV, against a gap of 2.66 eV without spin–orbit coupling.", "Within 0.3 eV of their bottom, the conduction bands have minima at the zone-boundary point k = (0, 0.5, 0) (one valley), at Γ (one valley, 0.17 eV higher), at the zone-boundary point k = (0, 0.5, 0.5) (one valley, in one spin–orbit branch, 0.20 eV higher) and at the zone-boundary point k = (0.5, 0, 0.5) (one valley, in one spin–orbit branch, 0.30 eV higher). Here k is in the reciprocal axes of the conventional cell. Valleys with a barrier of under 15 meV between them count as one. Where the coupling parts the spins, a valley that is named for a point may lie beside it. Where two bands cross, the interpolation can make the crossing look like a valley.", "The sums count the calculated bands' states within 1.2 eV of the band edges, with BoltzTraP2's limit on the Fermi function's argument (fd._FD_XMAX) set to 60. For the second set, our script finds the mean squared velocity at each energy in bins of 0.005 meV, on up to eight randomly shifted k-meshes.", "BoltzTraP2 interpolated the bands from 387 k-points that symmetry leaves distinct, and misses further points near the edges by about 1 meV. The crystal's lattice planes lie up to 9.4 Å apart, so each k-point near a band edge was put on a line of 12 across the zone, at right angles to those planes. As a check, the sums were repeated with lines of half as many, and with a Fourier series that is smoother from one line to the next, each time with other random shifts. That changes the given tables of Seebeck coefficients and conductivities by 3% or less, with a coefficient's size taken as at least 86 μV/K and at most 500.", "The highest power factor is sought among the dopings of 10¹⁷ to 10²¹ per cm³ that give the coefficient the carriers' own sign, and leave the Fermi level within 0.5 eV of the gap. At 300, 600 and 900 K it is still rising at one of those limits. At 300 K its coefficient is under 100 μV/K in size, so the carriers' own conduction of heat would leave a poor thermoelectric."]}, "run_times": {"this_property": ["r²SCAN+SOC single point with band energies, 3 runs (20 atoms, 36 k-points): from 15 s (bands at 30 k-points) to 53 s (bands at 110 k-points) on 16 vCPUs (AMD EPYC), summing to 94 s.", "r²SCAN+SOC single point with band energies (20 atoms, 36 k-points, bands at 241 k-points): 4.2 min on 16 vCPUs (Intel Xeon).", "BoltzTraP2, band interpolation and Boltzmann transport, 3 runs (20 atoms, 20 bands): from 17 s to 29 s (both of those: 387 irreducible k-points) on 4 vCPUs (AMD EPYC), summing to 67 s.", "BoltzTraP2, band interpolation and search for valleys (20 atoms, 20 bands, 152 irreducible k-points): 3 s on 4 vCPUs (AMD EPYC).", "Together these used 97 vCPU-minutes."]}}